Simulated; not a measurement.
{"formula": "Sr2Sn", "space_group": "Pnma", "property": "surface energy and band edges", "of": {"face": "(0 0 1)", "termination": "Sr, with Sn at 0.74 Å beneath it as cut"}, "method": {"name": "r²SCAN on a slab, with HSE06 for the band edges that are marked so", "program": "dft", "known_error": "In our tests on ten faces, ionisation energies were on average 0.4 eV off in HSE06 and 0.8 in r²SCAN, and up to 1.1 and 1.7 too low (MgO), and seven faces' affinities 0.3 and 0.4 eV off on average, and up to 0.9 and 1.2; the surface energy is untested."}, "notes": ["The band edges are the crystal's own, and leave out the face's states in the gap.", "The cut breaks 17.6 Sr–Sr (3.95 to 4.47 Å) and 13.2 Sr–Sn (3.33 to 3.96 Å) bonds per nm², for the two new faces together.", "The Sr–Sr pairs were taken for bonds by their distances alone. Here those atoms are at most weakly bonded to each other, so those pairs are better read as contacts.", "The slab is bare and stoichiometric. A learned potential (PET-OMat) chose its cut and starting positions, from which r²SCAN relaxed it, with its middle held. A reconstruction may have been missed.", "The values leave out spin–orbit coupling."], "caution": "The crystal's structure or ground state is in some doubt; see the notes after the results.", "values": {"surface_energy_J_per_m2": 0.57, "ionisation_energy_eV": 2.54, "electron_affinity_eV": 2.02, "ionisation_energy_hse06_eV": 2.58, "electron_affinity_hse06_eV": 1.99, "gap_at_face_eV": 0.33, "empty_surface_states_below_conduction_bottom_eV": 0.19, "tensile_surface_stress_averaged_over_directions_N_per_m": -0.2, "outer_atoms_move_out_from_slab_middle_A": {"Sr": -0.21}}, "structure": {"cell": {"a": 8.462, "b": 5.377, "c": 10.102}, "sites": [["Sr", "4c", 0.0205, 0.25, 0.1793], ["Sr", "4c", 0.1544, 0.25, 0.5745], ["Sn", "4c", 0.2518, 0.25, 0.8941]], "relaxed_in": "r²SCAN", "starting_structure": "a measured one from the Crystallography Open Database", "slab": {"atoms": 36, "thickness_A": 30.3, "surface_cell": {"a": 5.38, "b": 8.46, "gamma": 90.0}}}, "ground_state": {"method": "r²SCAN", "program": "dft", "energy_above_hull_meV_per_atom": 0, "magnetic_order": "none"}, "notes_on_the_results": {"notes": ["The remaining notes are on the crystal's structure and ground state.", "Learned potentials relaxed some other structures of this formula and put them higher, and DFT didn't calculate them, so one may still be lower.", "At its size, the gap in r²SCAN is typically 20 to 40% too narrow, by our tests, and can be under half the real one."]}, "run_times": {"this_property": ["The learned potential PET-OMat, first guess at the structure, which DFT may not use (12 atoms): 9 s on 4 vCPUs (AMD EPYC).", "The learned potential PET-OMat, screening and relaxations of candidate slabs, 3 runs (at most 128 atoms): from 51 s (1 face) to 4.1 min (13 faces) on 16 vCPUs (AMD EPYC), summing to 6.4 min.", "r²SCAN relaxation in a fixed cell, 11 runs (cell with vacuum): from 19 s (24 atoms, 15 k-points, 5 steps) to 62 s (36 atoms, 21 k-points, 4 steps) on 16 vCPUs (AMD EPYC), summing to 6.4 min.", "r²SCAN single point, 11 runs: from 18 s (24 atoms, 18 k-points, cell with vacuum) to 59 s (36 atoms, 24 k-points, cell with vacuum) on 16 vCPUs (AMD EPYC), summing to 5.7 min.", "r²SCAN single point, 8 runs: from 17 s (12 atoms, 72 k-points) to 54 s (24 atoms, 8 k-points, cell with vacuum) on 4 vCPUs (AMD EPYC), summing to 4.3 min.", "r²SCAN single point with band energies, 5 runs (36 atoms, cell with vacuum): from 48 s (18 k-points, bands at 18 k-points) to 84 s (55 k-points, bands at 18 k-points) on 16 vCPUs (AMD EPYC), summing to 5.2 min.", "r²SCAN single point with band energies, 2 runs (12 atoms, bands at 1 k-point): 16 s (32 k-points) and 16 s (54 k-points) on 4 vCPUs (AMD EPYC).", "HSE06 single point with band energies (12 atoms, 32 k-points, bands at 2 k-points): 21 s on 32 vCPUs (AMD EPYC).", "HSE06 single point, 5 runs (24 atoms, cell with vacuum): from 4.8 min (6 k-points) to 45 min (8 k-points) on 16 vCPUs (AMD EPYC), summing to 76 min.", "Together these used 27 vCPU-hours.", "These runs were for 5 cuts of its faces together."]}}